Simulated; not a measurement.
{"formula": "CuAlS2", "space_group": "I-42d", "property": "the elastic constants, and the bulk, shear and Young's moduli", "method": {"name": "small strains, starting from the crystal as relaxed in MS2", "program": "VASP 6.6.1", "run_in": "MS2", "as_run": ["VASP strained the relaxed crystal, in MS2."], "in_general": "The cell is strained slightly along each independent direction, its atoms are relaxed, and the elastic constants are read from the stresses, in the ground state's own method and magnetic order. The moduli are Hill's means for a dense polycrystal at 0 K. They say how a perfect crystal gives at first, and nothing of when it yields or breaks. Our DFT code, VASP or ABINIT gives the forces and stresses, and our own scripts fit the constants to them. Outside our DFT code they also relax the atoms, and they correct VASP's stress for its cutoff."}, "notes": ["VASP strained the relaxed crystal, in MS2."], "values": {"bulk_modulus_in_GPa": 88, "shear_modulus_in_GPa": 37, "Young's_modulus_in_GPa": 96}, "structure": {"cell": {"a": 5.288, "c": 10.478}, "sites": [["Cu", "4a", 0, 0, 0], ["Al", "4b", 0, 0, 0.5], ["S", "8d", 0.2579, 0.25, 0.125]], "relaxed_in": "MS2", "starting_structure": "a measured one from the Crystallography Open Database"}, "notes_on_the_results": {"notes": ["Elastic constants in GPa (atoms relaxed under strains of about 1%, x along a and y in the plane of a and b): C₁₁ = 117, C₁₂ = 70.7, C₁₃ = 74.2, C₃₃ = 124, C₄₄ = 49.8, C₆₆ = 49.6.", "A polycrystal, by Hill's mean: bulk modulus 88.4 GPa, shear modulus 36.6 GPa, Young's modulus 96.5 GPa, Poisson's ratio 0.32."]}, "run_times": {"this_calculation": ["The learned potential PET-OMat, finite-difference Hessian to precondition DFT's relaxation, 5 runs (8 atoms): 10 to 14 s each on 4 vCPUs (AMD EPYC), summing to 66 s.", "VASP, MS2 relaxation in a fixed cell for the elastic constants, 5 runs (8 atoms, 147 k-points): from 3.5 min (2 steps) to 7.2 min (3 steps) on 16 vCPUs, summing to 25 min.", "Together these used 6.7 vCPU-hours."]}}